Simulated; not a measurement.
{"formula": "MnPdTe", "space_group": "F-43m", "property": "altermagnetism and spin splitting", "method": {"name": "r²SCAN", "program": "dft", "known_error": "Its classing of a given order agreed with a second analysis for all 137 antiferromagnets in our tests, so it is as sure as the calculated order and structure."}, "notes": ["The values leave out spin–orbit coupling.", "The remaining notes are on the crystal's structure and ground state.", "r²SCAN can give a metal moments that are too large, or that the real one lacks, and can choose the wrong order.", "r²SCAN's large moments on Mn made several metals' volumes over 5% too large in our tests."], "caution": "The crystal's structure or ground state is in some doubt; see the notes after the results.", "structure": {"cell": {"a": 6.317}, "sites": [["Mn", "4a", 0, 0, 0], ["Pd", "4c", 0.25, 0.25, 0.25], ["Te", "4b", 0.5, 0.5, 0.5]], "relaxed_in": "r²SCAN", "starting_structure": "a calculated one from the Materials Project"}, "values": {"is_altermagnet": false, "largest_spin_moment_within_a_sphere_μB": 4.36}, "ground_state": {"method": "r²SCAN", "program": "dft", "energy_above_hull_meV_per_atom": 58, "magnetic_order": "antiferromagnetic"}, "notes_on_the_results": {"notes": ["In the calculated order, spins are opposed in 2/3 of the Mn–Mn pairs at 4.47 Å and in 1/3 at 6.32 Å. The real crystal's pattern can be another.", "It isn't an altermagnet, since a translation takes one spin's atoms to the other's, which makes the two spins' bands the same at every k-point. None of the orders that were searched is one.", "The remaining notes are on the crystal's structure and ground state.", "Learned potentials relaxed some other structures of this formula and put them higher, and DFT didn't calculate them, so one may still be lower.", "The ground state's bands, in r²SCAN, touch or overlap only slightly, and that functional can close a real gap."]}}